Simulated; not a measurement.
{"formula": "LaRuB4", "space_group": "Pbam", "property": "Mössbauer parameters", "of": {"nucleus": "99Ru"}, "method": {"name": "r²SCAN", "program": "dft", "known_error": "In our tests its isomer shifts missed 11 measured ones by 0.06 mm/s on average, of a range of 1.9."}, "notes": ["The parameters are for atoms at rest. Velocities are for the γ ray of 89.4 keV. The coupling is eQVzz, for the excited level's tabulated quadrupole moment Q of +231 mb (Stone, IAEA, INDC(NDS)-0833, 2021).", "The isomer shift is against Ru metal, from the density at the nucleus by a straight line that is fitted to the measured shifts of 11 sites. Four of those are complex ions, which we calculated in salts of our own choice. We haven't compared this nucleus's calculated couplings with measured ones."], "values": {"sites": {"Ru": {"isomer_shift_mm_per_s": -0.27, "quadrupole_coupling_mm_per_s": 0.47, "Vzz_1e21_V_per_m2": 6.07, "asymmetry": 0.19, "Vzz_axis": "along c"}}}, "structure": {"cell": {"a": 6.115, "b": 11.851, "c": 3.69}, "sites": [["La", "4g", 0.1255, 0.1508, 0], ["Ru", "4g", 0.1365, 0.4092, 0], ["B", "4h", 0.0229, 0.686, 0.5], ["B", "4h", 0.1091, 0.5444, 0.5], ["B", "4h", 0.1438, 0.9683, 0.5], ["B", "4h", 0.2217, 0.8188, 0.5]], "relaxed_in": "r²SCAN", "starting_structure": "a calculated one from the Alexandria database"}, "ground_state": {"method": "r²SCAN", "program": "dft", "energy_above_hull_meV_per_atom": 95, "magnetic_order": "none"}, "notes_on_the_results": {"notes": ["By Löwdin's projections, Ru's d orbitals hold 7.04 electrons, and dxy + dx²−y² − (dxz + dyz)/2 − dz² is +0.35, with z along the axis of Vzz. These counts move charge from anions to cations, so they compare only between sites with like neighbours, and to about 0.03 electron. A positive imbalance makes Vzz more positive, but uneven p orbitals, which aren't counted, often outweigh it."]}, "run_times": {"this_property": ["r²SCAN single point with electric field gradients, 2 runs (24 atoms): 9 s (324 k-points) and 20 s (704 k-points) on 16 vCPUs.", "r²SCAN single point (24 atoms, 324 k-points): 11 s on 16 vCPUs (AMD EPYC).", "Together these used 11 vCPU-minutes."]}}